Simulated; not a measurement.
{"formula": "ZrTaPd14", "space_group": "P4/mmm", "property": "Bader charges", "method": {"name": "r²SCAN, with Bader's analysis of the density", "program": "our DFT code", "known_error": "In our tests on over 100 crystals, our DFT code's and VASP's mean charges of an element differed by 0.01 e in the median, and by about 0.3 e at most, in perchlorates, where our DFT code's match a calculation with all the electrons."}, "notes": ["Sites are numbered by element in the order of the structure's list, and are given only where an element's atoms differ by 0.05 e or more.", "A Bader charge is not an oxidation state: in a salt it's usually smaller, and in an alloy it also counts how the atoms share the space.", "Our own script averages the atoms' charges, and gives any maximum of the density on a bond between two like atoms of a non-metal or metalloid to those atoms.", "Electrons between the atoms, as in an electride, count as an atom's unless the density has a maximum there.", "The values leave out spin–orbit coupling."], "structure": {"cell": {"a": 5.583, "c": 7.855}, "sites": [["Zr", "1a", 0, 0, 0], ["Ta", "1c", 0.5, 0.5, 0], ["Pd", "1b", 0, 0, 0.5], ["Pd", "1d", 0.5, 0.5, 0.5], ["Pd", "2e", 0, 0.5, 0.5], ["Pd", "2f", 0, 0.5, 0], ["Pd", "8r", 0.2529, 0.2529, 0.2452]], "relaxed_in": "r²SCAN", "starting_structure": "a calculated one from the Alexandria database"}, "values": {"mean_charges_e": {"Zr": 1.83, "Ta": 1.67, "Pd": -0.25}, "charges_of_unlike_sites_e": {"Pd1": -0.08, "Pd2": -0.06, "Pd3": -0.07, "Pd4": -0.45, "Pd5": -0.29}, "mean_basin_volumes_Å3": {"Zr": 11.9, "Ta": 12.7, "Pd": 15.7}}, "ground_state": {"method": "r²SCAN", "program": "our DFT code", "energy_above_hull_meV_per_atom": 41, "magnetic_order": "none"}, "run_times": {"this_property": ["Our DFT code, r²SCAN single point with Bader charges (16 atoms, 864 k-points): 16 s on 16 vCPUs (AMD EPYC)."]}}